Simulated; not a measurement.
{"formula": "KVO2(IO3)2·H2O", "space_group": "P2_12_12_1", "property": "orbital make-up of the electronic states", "method": {"name": "r²SCAN, with Löwdin's projections of the states", "program": "our DFT code", "known_error": "In our tests on 61 crystals, our DFT code and VASP agreed within 0.05 eV on a centre and 1 point on a share nine times in ten, but another choice of orbitals often changes a share by 10 to 60% of itself, and typically moves a centre by 0.1 eV, or by 0.3 for an early metal's d and 0.7 for a metal's p."}, "notes": ["Our DFT code projects the states on free atoms' orbitals, made orthogonal by Löwdin's method, and our own script averages over energy, so counts and shares are approximate.", "A shell's centre is the mean energy of the middle 80% of its filled states, over all its element's atoms, and its marks are the means around their 10% and 90% points. Its count includes its share of the bonds, so a formally empty shell has one too.", "What a shell has below the lowest energy that is counted, as in the 2s bands of N, O and F, is left out, so its count can be short.", "Energies are from the valence-band top, and states are counted down to −12 eV, or −17 for K 3p. A shell may have gaps between its marks, so its centre is a mean and needn't be a level. Weight in a distant band can pull a mark far out, and the centre too.", "The shares of the highest filled and the lowest empty state are means over any states that are degenerate with them. Those within 0.3 eV can differ, since a flatter band nearby can outweigh that state.", "The rest of the states lies in shells that aren't named, such as most elements' outer s, or in no orbital, as between the atoms. Most metals' empty p shells aren't projected on, so their neighbours' counts and shares take in part of that weight.", "These states are calculated without spin–orbit coupling, which would split I 5p.", "The remaining notes are on the crystal's structure and ground state.", "In a chromate or an alkali metal's vanadate, the gap in r²SCAN can be too wide, as four were by 15 to 23% in our tests."], "structure": {"cell": {"a": 5.864, "b": 8.71, "c": 16.571}, "sites": [["K", "4a", 0.186, 0.1683, 0.2577], ["V", "4a", 0.2056, 0.4971, 0.5908], ["H", "4a", -0.0141, 0.0626, 0.6708], ["H", "4a", 0.1357, 0.1742, 0.7239], ["I", "4a", 0.1439, 0.8709, 0.0653], ["I", "4a", 0.2249, 0.2633, 0.9013], ["O", "4a", 0.0545, 0.1651, 0.6716], ["O", "4a", 0.0202, 0.4784, 0.363], ["O", "4a", 0.0214, 0.8707, 0.6296], ["O", "4a", 0.078, 0.0915, 0.9468], ["O", "4a", 0.0824, 0.6789, 0.1065], ["O", "4a", 0.0879, 0.3424, 0.511], ["O", "4a", 0.1101, 0.381, 0.0528], ["O", "4a", 0.1716, 0.5295, 0.6859], ["O", "4a", 0.1926, 0.8171, 0.3057]], "relaxed_in": "r²SCAN", "starting_structure": "a measured one from the Crystallography Open Database"}, "values": {"filled_shells": {"K 3p": {"electrons_per_atom": 6.0, "centre_eV": -10.72, "lower_mark_eV": -10.9, "upper_mark_eV": -10.5}, "V 3d": {"electrons_per_atom": 3.0, "centre_eV": -2.7, "lower_mark_eV": -4.8, "upper_mark_eV": -1.2}, "H 1s": {"electrons_per_atom": 0.4, "centre_eV": -6.67, "lower_mark_eV": -7.4, "upper_mark_eV": -3.6}, "I 5p": {"electrons_per_atom": 2.2, "centre_eV": -4.92, "lower_mark_eV": -7.2, "upper_mark_eV": -1.8}, "O 2p": {"electrons_per_atom": 4.9, "centre_eV": -2.22, "lower_mark_eV": -5.7, "upper_mark_eV": -0.5}}, "shares_within_0.3_eV_of_the_valence_band_top_percent": {"O 2p": 88, "I 5p": 4, "V 3d": 1, "the rest": 7}, "shares_within_0.3_eV_of_the_conduction_band_bottom_percent": {"V 3d": 63, "O 2p": 24, "I 5p": 9, "the rest": 4}, "shares_of_the_highest_filled_state_percent": {"O 2p": 88, "I 5p": 4, "V 3d": 1, "the rest": 7}, "shares_of_the_lowest_empty_state_percent": {"V 3d": 62, "O 2p": 23, "I 5p": 11, "the rest": 5}}, "ground_state": {"method": "r²SCAN", "program": "our DFT code", "energy_above_hull_meV_per_atom": 0, "magnetic_order": "none"}, "notes_on_the_results": {"notes": ["The highest energy at which K 3p holds most of the states is −10.47 eV, with no empty range between that and the next filled states."]}, "run_times": {"this_property": ["Our DFT code, r²SCAN single point with density of states (60 atoms, 45 k-points, 280-point k-mesh for the density of states): 7.2 min on 16 vCPUs (AMD EPYC)."]}}